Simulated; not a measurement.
{"material": "I4/mmm In(101) on I-42d ZnSnAs₂(101)", "family": "metals on semiconductors and insulators", "design": {"substrate": "ZnSnAs2", "film": "In", "fit": 1}, "method": "One abrupt interface between two stoichiometric slabs in vacuum, at 0 K, with the film strained to the substrate. Indices are on the axes of each space group's standard setting. Each crystal was relaxed beforehand in r²SCAN+rVV10 in VASP. The learned potential PET-MAD ranked its faces and endings, and with D3 chose the arrangement, and but for magnetic metals and some other magnets set the film's thinning and inner displacements and each slab's far face, which DFT holds as they are. r²SCAN+rVV10 in our DFT code (PAW, 480 eV, dipole correction) relaxed up to 6 Å on each side of the interface, and the same atoms of each slab alone, for up to three pairs of endings. The values are those of the pair with the highest work of separation less the cost of its two cuts, which is the potential's less what the bare slabs gain in DFT. Band edges are those of the unstrained bulk crystals in HSE06, plus any spin–orbit shift from r²SCAN in VASP, lined up by the atoms' potentials in each slab's middle, and followed to the interface along any field there.", "check_against_measurements": {"summary": "The barriers were compared with published measurements on 249 pairs, whatever face was measured and with a pair's two barriers related by its measured gap, and were 0.45 eV off for electrons and 0.53 for holes (root mean square), with the largest misses on wide gaps. Their differences between two substrates under one metal beat predicting none, though for electrons only narrowly without the gaps of over 5 eV, but those between two metals on one substrate didn't: they were 0.44 eV off against 0.38, though 70% of those measured at 0.2 eV or more had the right sign. The works were compared with those of 62 pairs, mostly from liquid drops on ceramics or glass and then raised by 28% (the median by which the solid metals' calculated surface energies exceed their liquids' measured surface tensions), and were 0.76 J/m² too high on average, most of all on nitrides, SiC and diamond, and their differences were worse than predicting none (1.04 against 0.54 J/m²). The dipole is unchecked. Where two metals' barriers were calculated to differ by 0.65 eV or more, the measured difference was typically a third of that, so a ranking of metals is the calculation's, and may not hold in real contacts. The 25 electron barriers that were calculated at 0.6 eV or less, with 1.5 eV or more for holes, were 0.5 eV too low on average. About a fifth of the library was added after this comparison: most of its magnets, ordered alloys and semimetals, every crystal of over 24 atoms, and those with Pr, Nd or a noble gas. Eleven electron barriers with those metals, seven of them Cr's, were then 0.77 eV off, or 0.43 without Cr on BN, which was 2.2 eV too low. Three more were stopped unfinished.", "properties": {"electron barrier": {"bar": "missed, with an error in a change of substrate of 0.63 eV, against a bar of 0.40 and 1.31 for predicting no change", "least_change_taken_as_resolved": "0.65 eV"}, "hole barrier": {"bar": "missed, with an error in a change of substrate of 0.80 eV, against a bar of 0.40 and 1.71 for predicting no change", "least_change_taken_as_resolved": "0.8 eV"}}, "failed": {"a barrier's change between two metals on one substrate": "an error of 0.44 eV, against a bar of 0.40 and 0.38 for predicting no change", "work of separation": "an error in a change of 1.04 J/m², against a bar of 0.45 and 0.54 for predicting no change"}}, "warnings": ["Nothing tests how far the two crystals would react in time, or whether this interface could be grown. Other faces, endings or oxygen contents can give very different values."], "caution": "Some of these results are doubtful; see the notes after them.", "substrate": {"formula": "ZnSnAs2", "space_group": "I-42d", "face": "(101)", "cells_in_the_ending": 2, "outer_planes_before_relaxing": "Zn, As at 0.7 Å, Zn at 1.3 Å, As₂ at 1.8 Å", "on_the_relaxed_bare_face": "each element's outermost atom lies at a depth of 0.0 Å for As, 0.6 Å for Zn and 2.1 Å for Sn", "hse06_gap_eV": 0.64, "r2scan_rvv10_gap_without_spin_orbit_coupling_eV": 0.35, "spin_orbit_coupling_included": true, "bare_ionisation_energy_eV": 5.03, "bare_electron_affinity_eV": 4.39}, "film": {"formula": "In", "space_group": "I4/mmm", "face": "(101)", "cells_in_the_ending": 1, "outer_planes_before_relaxing": "In, In at 2.7 Å", "note": "The lattice lengths are the unstrained crystal's, and the bare levels the strained film's.", "bare_work_function_eV": 3.98}, "fit": "8 cells of In(101) on 2 of ZnSnAs₂(101), with [10-1] along [010], in 76.6 Å² and 120 atoms; the film is strained by +1.5% and −1.1% in the plane and −0.2% along its normal", "values": {"electron_barrier_eV": 0.2, "hole_barrier_eV": 0.45, "work_of_separation_J_per_m2": 0.81, "shortest_distance_across_A": 2.69, "interface_dipole_eV": -0.61}, "standard_errors": {"electron_barrier_eV": 0.2, "hole_barrier_eV": 0.2, "interface_dipole_eV": 0.2}, "definitions": {"electron_barrier_eV": "The substrate's conduction edge less the Fermi level.", "hole_barrier_eV": "The Fermi level less the substrate's valence edge.", "work_of_separation_J_per_m2": "The energy to part the interface into two relaxed slabs, with the film still strained.", "shortest_distance_across_A": "The shortest distance between an atom of the substrate and one of the film.", "interface_dipole_eV": "How far joining raises the film's levels against the substrate's, from where a common vacuum level puts them.", "standard_errors": "Rough allowances for tied endings, a field in a slab, charge in r²SCAN's bands or a semimetal's gap on the k-mesh. They aren't statistical, and leave out the method's own error."}, "search": ["the learned potential PET-MAD, with D3's dispersion, relaxed 32 placings, and has a work of separation of 0.82 J/m² for this one", "ZnSnAs₂(101) is made neutral by a partly filled outer plane, and ends, before relaxing and in 2 cells of its face, in Zn, As at 0.7 Å, Zn at 1.3 Å, As₂ at 1.8 Å"], "other_endings": [], "bonding": "shortest distance across 2.69 Å (In–Zn, the film's atom first); contacts within 1.17 times their covalent radii and 0.7 Å of both atoms' shortest: In–Zn 6.5 per nm² at 2.69–3.07 Å, In–As 6.5 per nm² at 2.74–2.99 Å, In–Sn 1.3 per nm² at 2.94 Å", "structure": {"cell_A": [[5.851, 0.0, 0.0], [0.0, 13.089, 0.0], [0.0, 0.0, 51.84]], "symbols": "Zn As Zn As As Sn Sn As As Sn Sn As As Zn Zn As As Zn Zn As As Sn Sn As As Sn Sn As As Zn Zn As As Zn Zn As As Sn Sn As As Sn Sn As As Zn Zn As As Zn Zn As As Sn Sn As As Sn Sn As As Zn Zn As As Zn Zn As As Sn Sn As As Sn Sn As As Zn As Zn In In In In In In In In In In In In In In In In In In In In In In In In In In In In In In In In In In In In In In In In", "substrate_atoms": 80, "positions_from_the_learned_potential_A": [[0.04, 0.65, 7.16], [1.7, 2.16, 6.6], [0.47, 3.81, 7.88], [4.28, 12.25, 7.97], [1.62, 5.97, 7.88], [2.92, 1.29, 8.74], [0.33, 7.77, 9.19], [1.69, 9.93, 9.2], [4.54, 3.26, 9.45], [5.84, 11.76, 10.04], [2.95, 5.23, 10.04], [1.46, 0.71, 10.86], [4.32, 7.31, 10.9], [0.03, 2.61, 11.39], [2.84, 9.26, 11.32], [4.24, 11.14, 12.03], [1.33, 4.6, 12.02], [2.93, 0.01, 12.68], [0.0, 6.55, 12.68], [4.39, 1.91, 13.21], [1.46, 8.46, 13.21], [2.93, 3.94, 13.98], [0.0, 10.48, 13.98], [1.6, 12.44, 14.64], [4.53, 5.9, 14.64], [0.0, 1.32, 15.29], [2.93, 7.86, 15.29], [1.46, 3.34, 16.07], [4.39, 9.89, 16.07], [0.0, 5.24, 16.6], [2.93, 11.79, 16.6], [4.25, 0.66, 17.25], [1.32, 7.21, 17.25], [2.93, 2.63, 17.91], [0.0, 9.17, 17.91], [4.39, 4.53, 18.44], [1.46, 11.07, 18.44], [2.93, 6.55, 19.22], [0.0, 0.01, 19.22], [1.6, 1.97, 19.87], [4.53, 8.51, 19.87], [0.0, 3.93, 20.53], [2.93, 10.48, 20.53], [1.46, 5.96, 21.3], [4.39, 12.5, 21.3], [0.0, 7.86, 21.83], [2.93, 1.31, 21.83], [4.25, 3.28, 22.49], [1.32, 9.82, 22.49], [2.93, 5.24, 23.14], [0.0, 11.79, 23.14], [4.39, 7.14, 23.67], [1.46, 0.6, 23.67], [2.93, 9.17, 24.45], [0.0, 2.62, 24.45], [1.6, 4.58, 25.1], [4.53, 11.13, 25.1], [0.0, 6.55, 25.76], [2.93, 0.0, 25.76], [1.46, 8.57, 26.54], [4.39, 2.03, 26.54], [0.0, 10.47, 27.07], [2.93, 3.93, 27.07], [4.24, 5.89, 27.72], [1.3, 12.45, 27.71], [2.92, 7.84, 28.36], [0.0, 1.33, 28.38], [4.35, 9.76, 28.86], [1.47, 3.2, 28.9], [2.94, 11.83, 29.64], [5.83, 5.2, 29.68], [1.59, 7.18, 30.32], [4.48, 0.73, 30.36], [5.84, 9.17, 30.91], [2.73, 2.57, 31.11], [1.42, 11.22, 31.71], [4.39, 4.56, 31.79], [2.96, 6.51, 32.23], [4.39, 8.48, 32.99], [2.72, 10.25, 33.54], [0.89, 1.8, 45.24], [5.73, 3.44, 42.54], [1.8, 3.44, 39.91], [1.41, 1.72, 36.96], [5.5, 0.02, 32.8], [3.82, 3.44, 45.24], [2.81, 5.07, 42.54], [4.73, 5.08, 39.91], [4.0, 3.52, 37.11], [1.79, 1.89, 33.76], [0.89, 5.08, 45.24], [5.73, 6.71, 42.54], [1.8, 6.72, 39.91], [0.95, 4.9, 37.35], [4.94, 3.14, 34.19], [3.82, 6.71, 45.24], [2.81, 8.34, 42.54], [4.73, 8.35, 39.91], [3.58, 6.77, 37.33], [2.03, 4.81, 34.48], [0.89, 8.35, 45.24], [5.73, 9.98, 42.54], [1.8, 9.99, 39.91], [0.61, 8.32, 37.37], [5.09, 6.33, 34.76], [3.82, 9.98, 45.24], [2.81, 11.62, 42.54], [4.73, 11.63, 39.91], [3.78, 10.05, 37.1], [1.95, 7.87, 34.74], [0.89, 11.62, 45.24], [5.73, 0.16, 42.54], [1.8, 0.17, 39.91], [1.16, 11.65, 37.28], [5.81, 10.45, 34.67], [3.82, 0.17, 45.24], [2.81, 1.8, 42.54], [4.73, 1.81, 39.91], [4.44, 0.36, 37.28], [3.22, 12.59, 34.79]], "relaxed_positions_A": [[0.04, 0.65, 7.16], [1.7, 2.16, 6.6], [0.47, 3.81, 7.88], [4.28, 12.25, 7.97], [1.62, 5.97, 7.88], [2.92, 1.29, 8.74], [0.33, 7.77, 9.19], [1.69, 9.93, 9.2], [4.54, 3.26, 9.45], [5.84, 11.76, 10.04], [2.95, 5.23, 10.04], [1.46, 0.71, 10.86], [4.32, 7.31, 10.9], [0.03, 2.61, 11.39], [2.84, 9.26, 11.32], [4.24, 11.14, 12.03], [1.33, 4.6, 12.02], [2.93, 0.01, 12.68], [0.0, 6.55, 12.68], [4.39, 1.91, 13.21], [1.46, 8.46, 13.21], [2.93, 3.94, 13.98], [0.0, 10.48, 13.98], [1.6, 12.44, 14.64], [4.53, 5.9, 14.64], [0.0, 1.32, 15.29], [2.93, 7.86, 15.29], [1.46, 3.34, 16.07], [4.39, 9.89, 16.07], [0.0, 5.24, 16.6], [2.93, 11.79, 16.6], [4.25, 0.66, 17.25], [1.32, 7.21, 17.25], [2.93, 2.63, 17.91], [0.0, 9.17, 17.91], [4.39, 4.53, 18.44], [1.46, 11.07, 18.44], [2.93, 6.55, 19.22], [0.0, 0.01, 19.22], [1.6, 1.97, 19.87], [4.53, 8.51, 19.87], [0.0, 3.93, 20.53], [2.93, 10.48, 20.53], [1.46, 5.96, 21.3], [4.39, 12.5, 21.3], [0.0, 7.86, 21.83], [2.93, 1.31, 21.83], [4.25, 3.28, 22.49], [1.32, 9.82, 22.49], [2.93, 5.24, 23.14], [0.0, 11.79, 23.14], [4.39, 7.14, 23.67], [1.46, 0.6, 23.67], [2.93, 9.17, 24.45], [0.0, 2.62, 24.45], [1.6, 4.58, 25.1], [4.53, 11.13, 25.1], [0.0, 6.55, 25.76], [2.93, 0.0, 25.76], [1.46, 8.57, 26.54], [4.39, 2.03, 26.54], [0.0, 10.47, 27.07], [2.93, 3.93, 27.07], [4.26, 5.88, 27.73], [1.31, 12.44, 27.71], [2.92, 7.82, 28.36], [-0.0, 1.32, 28.39], [4.36, 9.74, 28.85], [1.48, 3.19, 28.9], [2.96, 11.81, 29.64], [5.83, 5.16, 29.69], [1.59, 7.15, 30.32], [4.49, 0.72, 30.39], [5.84, 9.13, 30.9], [2.72, 2.57, 31.14], [1.43, 11.19, 31.68], [4.42, 4.53, 31.82], [3.01, 6.53, 32.19], [4.44, 8.48, 33.03], [2.75, 10.25, 33.51], [1.05, 1.9, 45.21], [5.89, 3.53, 42.51], [1.96, 3.54, 39.89], [1.28, 1.87, 37.04], [5.58, -0.01, 32.8], [3.97, 3.54, 45.21], [2.97, 5.17, 42.51], [4.88, 5.18, 39.89], [4.02, 3.59, 37.23], [1.81, 1.89, 33.85], [1.05, 5.17, 45.21], [5.89, 6.81, 42.51], [1.96, 6.81, 39.89], [0.97, 5.04, 37.36], [4.84, 2.95, 34.29], [3.97, 6.81, 45.21], [2.97, 8.44, 42.51], [4.88, 8.45, 39.89], [3.68, 6.86, 37.28], [2.05, 4.84, 34.49], [1.05, 8.44, 45.21], [5.89, 10.08, 42.51], [1.96, 10.09, 39.89], [0.69, 8.38, 37.37], [5.06, 6.18, 34.65], [3.97, 10.08, 45.21], [2.97, 11.71, 42.51], [4.88, 11.72, 39.89], [3.71, 10.07, 37.08], [1.9, 7.9, 34.7], [1.05, 11.72, 45.21], [5.89, 0.26, 42.51], [1.96, 0.27, 39.89], [1.09, 11.8, 37.32], [5.86, 10.48, 34.74], [3.97, 0.26, 45.21], [2.97, 1.9, 42.51], [4.88, 1.91, 39.89], [4.27, 0.38, 37.35], [3.25, 12.56, 34.78]], "largest_force_eV_per_A": 0.028}, "notes_on_the_results": {"known_limit": "Against measurements of liquid metals on crystals with a gap, this method's works of separation did worse than predicting no change. They are those of ideal, clean faces, and can be many times the measured ones, above all on diamond, SiC and nitrides. Our DFT code often warns that a k-mesh, which is shifted off Γ, lacks the crystal's symmetry. For 107 bulk crystals with that warning, the HSE06 gaps were within 0.1 eV of VASP's. Its effect on the slabs is untested. ", "warnings": ["ZnSnAs₂'s bare levels, and so the dipole, are those of its partly filled plane, and may be far from a real surface's. So may the line-up, where the crystals hardly bond.", "The Fermi level has reached r²SCAN's own conduction band, whose carriers hold it back, so the barriers are less sure. The edges are read just behind the relaxed atoms.", "The joined cell has rearranged, moving an atom of In in In by 1.7 Å, and another search could end elsewhere.", "Alone, the slab of ZnSnAs₂ has rearranged, moving an atom of Zn by 1.2 Å. Its bare levels are that slab's, and the work is measured against it.", "The calculated cell of In differs in shape from its measured one by over 5%, so the fit and the strains may not be the real crystal's."]}, "run_times": ["structure search with the learned potential PET-MAD and D3 (120 atoms): 195 s on 16 vCPUs (Intel Xeon).", "r²SCAN+rVV10 potentials and edges of a bulk crystal in our DFT code (8 atoms): 6 s on 16 vCPUs (AMD EPYC).", "HSE06 band edges of a bulk crystal in our DFT code (8 atoms): 9 s on 16 vCPUs (AMD EPYC).", "r²SCAN+rVV10 relaxation of a slab in our DFT code, 3 runs (40 to 120 atoms): 35 to 499 s each on 16 vCPUs (AMD EPYC, Intel Xeon).", "r²SCAN+rVV10 single point of a slab in our DFT code (120 atoms): 310 s on 60 vCPUs (Intel Xeon).", "r²SCAN+rVV10 single point of a slab in our DFT code, 2 runs (40 to 80 atoms): 50 to 146 s each on 16 vCPUs (AMD EPYC, Intel Xeon)."]}